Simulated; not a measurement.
{"formula": "Te6O11Br2", "space_group": "Cmcm", "property": "orbital make-up of the electronic states", "method": {"name": "r²SCAN+rVV10, with Löwdin's projections of the states", "program": "our DFT code", "known_error": "In our tests on 61 crystals, our DFT code and VASP agreed within 0.05 eV on a centre and 1 point on a share nine times in ten, but another choice of orbitals often changes a share by 10 to 60% of itself, and typically moves a centre by 0.1 eV, or by 0.3 for an early metal's d and 0.7 for a metal's p."}, "notes": ["Our DFT code projects the states on free atoms' orbitals, made orthogonal by Löwdin's method, and our own script averages over energy, so counts and shares are approximate.", "A shell's centre is the mean energy of the middle 80% of its filled states, over all its element's atoms, and its marks are the means around their 10% and 90% points. Its count includes its share of the bonds, so a formally empty shell has one too.", "What a shell has below the lowest energy that is counted, as in the 2s bands of N, O and F, is left out, so its count can be short.", "Energies are from the valence-band top, and states are counted down to −12 eV, or −17 for Te 5s. A shell may have gaps between its marks, so its centre is a mean and needn't be a level. Weight in a distant band can pull a mark far out, and the centre too.", "The shares of the highest filled and the lowest empty state are means over any states that are degenerate with them. Those within 0.3 eV can differ, since a flatter band nearby can outweigh that state.", "The rest of the states lies in shells that aren't named, such as most elements' outer s, or in no orbital, as between the atoms.", "These states are calculated without spin–orbit coupling, which would split Br 4p and Te 5p.", "The remaining notes are on the crystal's structure and ground state.", "The gap in r²SCAN+rVV10 is typically 20 to 30% too narrow, by our tests.", "With spin–orbit coupling a gap in r²SCAN+rVV10 is usually too narrow, so it needn't be nearer the real one than the gap without."], "caution": "The crystal's structure or ground state is in some doubt; see the notes after the results.", "values": {"filled_shells": {"Te 5s": {"electrons_per_atom": 1.5, "centre_eV": -8.56, "lower_mark_eV": -12.0, "upper_mark_eV": -1.1}, "Te 5p": {"electrons_per_atom": 1.8, "centre_eV": -4.74, "lower_mark_eV": -7.1, "upper_mark_eV": -1.5}, "Br 4p": {"electrons_per_atom": 5.5, "centre_eV": -1.04, "lower_mark_eV": -3.2, "upper_mark_eV": -0.3}, "O 2p": {"electrons_per_atom": 4.9, "centre_eV": -3.22, "lower_mark_eV": -7.0, "upper_mark_eV": -1.3}}, "shares_within_0.3_eV_of_the_valence_band_top_percent": {"Br 4p": 52, "O 2p": 27, "Te 5s": 12, "Te 5p": 7, "the rest": 2}, "shares_within_0.3_eV_of_the_conduction_band_bottom_percent": {"Te 5p": 70, "O 2p": 8, "Br 4p": 3, "Te 5s": 1, "the rest": 18}, "shares_of_the_highest_filled_state_percent": {"Br 4p": 56, "O 2p": 21, "Te 5s": 14, "Te 5p": 7, "the rest": 2}, "shares_of_the_lowest_empty_state_percent": {"Te 5p": 71, "O 2p": 10, "Te 5s": 1, "the rest": 17}}, "structure": {"cell": {"a": 11.804, "b": 6.886, "c": 15.523}, "sites": [["Te", "8f", 0, 0.0733, 0.1399], ["Te", "16h", 0.1561, 0.37, 0.5861], ["Br", "8g", 0.1707, 0.3125, 0.25], ["O", "4c", 0, 0.9334, 0.25], ["O", "8f", 0, 0.4225, 0.6135], ["O", "16h", 0.1194, 0.0802, 0.5941], ["O", "16h", 0.1501, 0.3353, 0.0358]], "relaxed_in": "r²SCAN+rVV10", "starting_structure": "a measured one from the Crystallography Open Database"}, "ground_state": {"method": "r²SCAN+rVV10", "program": "our DFT code", "energy_above_hull_meV_per_atom": 0, "magnetic_order": "none"}, "notes_on_the_results": {"notes": ["The remaining notes are on the crystal's structure and ground state.", "The ground state's band edges weren't searched for again with spin–orbit coupling, so its gap with that may be too wide."]}, "run_times": {"this_property": ["Our DFT code, r²SCAN+rVV10 single point with density of states (38 atoms, 75 k-points, 400-point k-mesh for the density of states): 1.9 min on 16 vCPUs (AMD EPYC)."]}}